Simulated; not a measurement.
{"series": "The ions of BMe₃₋ₙ(SMe)ₙ, in the gas", "what_changes": "the number of Me ligands that SMe replaces, n", "about": "These values are gathered from the members' own records, and the series may have further members that aren't given here. A pair of members is compared in the methods that have both. The methods disagree on it if two put it in opposite orders, each by more than any stated margin, and it's otherwise too close to tell if one is within that margin. Signs are counted likewise. A percentage is null where the mean size is within the margin. Agreement between methods doesn't show that they're right.", "quantities": [{"quantity": "the vertical ionisation energy, in eV", "methods_and_checks": ["Single points in PySCF, in a triple-zeta basis with diffuse functions (quadruple zeta for CCSD(T)), on ωB97X-D3(BJ) structures, with a shared spin–orbit shift and, unless the value is vertical, zero-point energy. A member may never have been made. The check that follows covers only the members that are marked as within it. On 58 measured vertical ionisation energies of main-group molecules (all closed-shell, and mostly halides, hydrides and organics), ωB97M-V is off by a mean of 0.14 eV (1.3%), which passes the limit of 3% that was set beforehand, as do its trends."], "members": [{"member": "BMe3", "note": "It's within the check.", "ωB97M-V": 10.82, "PBE0-D3(BJ)": 10.58, "r²SCAN-D4": 10.39, "B2GP-PLYP-D3(BJ)": 10.84, "CCSD(T)": 11.01}, {"member": "BMe2(SMe)", "ωB97M-V": 9.39, "PBE0-D3(BJ)": 9.29, "r²SCAN-D4": 9.25, "B2GP-PLYP-D3(BJ)": 9.38, "CCSD(T)": 9.5}, {"member": "B(SMe)3", "ωB97M-V": 8.79, "PBE0-D3(BJ)": 8.53, "r²SCAN-D4": 8.4, "B2GP-PLYP-D3(BJ)": 8.69, "CCSD(T)": 8.85}], "agreement": {"margin": 0.05, "all methods": {"on_each_member's_sign": {"agree": 3, "disagree": 0}, "on_each_pair's_order": {"agree": 3, "disagree": 0}}, "PBE0-D3(BJ) against ωB97M-V": {"on_each_member's_sign": {"agree": 3, "disagree": 0}, "on_each_pair's_order": {"agree": 3, "disagree": 0}, "mean_difference": -0.2, "mean_absolute_difference_as_percent_of_the_mean_size": 2.1, "mean_absolute_difference_in_changes_between_members_as_percent_of_their_mean_size": 7.9}, "r²SCAN-D4 against ωB97M-V": {"on_each_member's_sign": {"agree": 3, "disagree": 0}, "on_each_pair's_order": {"agree": 3, "disagree": 0}, "mean_difference": -0.32, "mean_absolute_difference_as_percent_of_the_mean_size": 3.3, "mean_absolute_difference_in_changes_between_members_as_percent_of_their_mean_size": 14.3}, "B2GP-PLYP-D3(BJ) against ωB97M-V": {"on_each_member's_sign": {"agree": 3, "disagree": 0}, "on_each_pair's_order": {"agree": 3, "disagree": 0}, "mean_difference": -0.03, "mean_absolute_difference_as_percent_of_the_mean_size": 0.4, "mean_absolute_difference_in_changes_between_members_as_percent_of_their_mean_size": 5.9}, "CCSD(T) against ωB97M-V": {"on_each_member's_sign": {"agree": 3, "disagree": 0}, "on_each_pair's_order": {"agree": 3, "disagree": 0}, "mean_difference": 0.12, "mean_absolute_difference_as_percent_of_the_mean_size": 1.2, "mean_absolute_difference_in_changes_between_members_as_percent_of_their_mean_size": 6.4}}}, {"quantity": "the adiabatic ionisation energy, in eV", "methods_and_checks": ["Single points in PySCF, in a triple-zeta basis with diffuse functions (quadruple zeta for CCSD(T)), on ωB97X-D3(BJ) structures, with a shared spin–orbit shift and, unless the value is vertical, zero-point energy. A member may never have been made. Each ion has the lowest form that any start reached. Other isomers weren't searched for, and may lie lower. The check that follows covers only the members that are marked as within it. On 34 measured adiabatic ionisation energies of main-group molecules (mostly small hydrides, halides and alkyls, and none of Ga, In, Sn or Zn), ωB97M-V is off by a mean of 0.16 eV (1.6%), which passes the limit of 3% that was set beforehand, as do its trends."], "members": [{"member": "BMe3", "note": "It's within the check.", "ωB97M-V": 9.79, "PBE0-D3(BJ)": 9.61, "r²SCAN-D4": 9.47, "B2GP-PLYP-D3(BJ)": 9.8, "CCSD(T)": 9.95}, {"member": "BMe2(SMe)", "ωB97M-V": 8.95, "PBE0-D3(BJ)": 8.82, "r²SCAN-D4": 8.76, "B2GP-PLYP-D3(BJ)": 8.92, "CCSD(T)": 9.06}, {"member": "B(SMe)3", "ωB97M-V": 8.67, "PBE0-D3(BJ)": 8.42, "r²SCAN-D4": 8.29, "B2GP-PLYP-D3(BJ)": 8.6, "CCSD(T)": 8.73}], "agreement": {"margin": 0.05, "all methods": {"on_each_member's_sign": {"agree": 3, "disagree": 0}, "on_each_pair's_order": {"agree": 3, "disagree": 0}}, "PBE0-D3(BJ) against ωB97M-V": {"on_each_member's_sign": {"agree": 3, "disagree": 0}, "on_each_pair's_order": {"agree": 3, "disagree": 0}, "mean_difference": -0.187, "mean_absolute_difference_as_percent_of_the_mean_size": 2.0, "mean_absolute_difference_in_changes_between_members_as_percent_of_their_mean_size": 10.7}, "r²SCAN-D4 against ωB97M-V": {"on_each_member's_sign": {"agree": 3, "disagree": 0}, "on_each_pair's_order": {"agree": 3, "disagree": 0}, "mean_difference": -0.297, "mean_absolute_difference_as_percent_of_the_mean_size": 3.2, "mean_absolute_difference_in_changes_between_members_as_percent_of_their_mean_size": 17.0}, "B2GP-PLYP-D3(BJ) against ωB97M-V": {"on_each_member's_sign": {"agree": 3, "disagree": 0}, "on_each_pair's_order": {"agree": 3, "disagree": 0}, "mean_difference": -0.03, "mean_absolute_difference_as_percent_of_the_mean_size": 0.4, "mean_absolute_difference_in_changes_between_members_as_percent_of_their_mean_size": 7.1}, "CCSD(T) against ωB97M-V": {"on_each_member's_sign": {"agree": 3, "disagree": 0}, "on_each_pair's_order": {"agree": 3, "disagree": 0}, "mean_difference": 0.11, "mean_absolute_difference_as_percent_of_the_mean_size": 1.2, "mean_absolute_difference_in_changes_between_members_as_percent_of_their_mean_size": 8.9}}}, {"quantity": "the peak of the total cross section for ionisation by electrons, in Å²", "methods_and_checks": ["The binary-encounter-Bethe (BEB) model, on PySCF's Hartree–Fock orbitals with its threshold moved to DFT's ionisation energy, or on G₀W₀'s levels from ωB97X-D3(BJ). Both have core potentials beyond Ne. On 13 measured peak cross sections of main-group molecules (etchants, CO2 and halides of Si, Ga, Ge and Sn), BEB on Hartree–Fock's levels is off by a mean of 1.54 Å² (20.6%), and it misses the limits that were set beforehand (20% in values, 50% in their differences, and 85% of those with the right sign). On those 13, BEB on G₀W₀'s levels is off by 22.7%, and misses the limits too. On 7 more (alcohols, oxides of nitrogen and C2H2), which are too few to judge, the two are off by 12.5% and 20.6%, or 16.1% and 19.5% with a rough value for SiMe4."], "members": [{"member": "BMe3", "BEB on Hartree–Fock's levels": 11.1, "BEB on G₀W₀'s levels": 11.8}, {"member": "BMe2(SMe)", "BEB on Hartree–Fock's levels": 14.2, "BEB on G₀W₀'s levels": 15.7}, {"member": "B(SMe)3", "BEB on Hartree–Fock's levels": 21.5, "BEB on G₀W₀'s levels": 23.7}], "agreement": {"BEB on G₀W₀'s levels against BEB on Hartree–Fock's levels": {"on_each_member's_sign": {"agree": 3, "disagree": 0}, "on_each_pair's_order": {"agree": 3, "disagree": 0}, "mean_difference": 1.47, "mean_absolute_difference_as_percent_of_the_mean_size": 9.4, "mean_absolute_difference_in_changes_between_members_as_percent_of_their_mean_size": 14.4}}}, {"quantity": "the mean static electronic polarisability, in Å³", "methods_and_checks": ["ωB97M-V without its VV10 term, in PySCF, with all electrons in x2c-TZVPPall and diffuse functions. The polarisability is the electronic part alone, from the dipole in small static fields. The check that follows covers only the members that are marked as within it. On 16 measured polarisabilities (of hydrides, halides, three metallocenes and OsO4), ωB97M-V is off by a mean of 0.31 Å³ (3.6%), which passes the limit of 6% that was set beforehand, as do its trends."], "members": [{"member": "BMe3", "ωB97M-V": 8.11}, {"member": "BMe2(SMe)", "ωB97M-V": 11.2}, {"member": "B(SMe)3", "ωB97M-V": 17.5}]}]}